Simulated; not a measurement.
{"material": "LaIr₅ on AlGaN₂(0001)", "family": "contacts to nitride semiconductors", "design": {"semiconductor": "AlGaN2", "face": "(0001)", "contact": "LaIr5"}, "name": "LaIr₅ on AlGaN₂(0001)", "semiconductor": "AlGaN2", "semiconductor_face": "(0001)", "contact": "LaIr5", "contact_structure": "relaxed from COD 1523280", "contact_space_group": "P6/mmm", "spin": "none, so any magnetic order is left out", "terminating_element": null, "segregated_element": null, "method": "Periodic cells of alternating semiconductor and contact, each with two interfaces and its own orientation of the contact, which takes the strain. The learned potential PET-MAD chose each cell's endings and arrangement. Our DFT code then relaxed all but the semiconductor's middle in r²SCAN (PAW, 480 eV). A barrier joins r²SCAN's Fermi level to the bulk's HSE06 band edges through the electrostatic potential in that middle, with spin–orbit coupling in the valence edge. It is the named face's, and the interface energy is the mean of that face's and the opposite one's. The interface energy is against the bulk semiconductor and the strained contact, whose strain energy is the learned potential's, at the chemical potentials given, which are in the middle of any range that is left free, and against the pure element for any added atoms. That with no reservoir has each cell at the potentials that favour it least, of those that the two crystals allow with the difference between the two mixed elements held as given. A relaxation has settled once its forces are under 0.12 eV/Å and the next step promises under 0.03 eV, or once they are under 0.35 eV/Å and two steps have gained under 0.03 eV.", "check_against_measurements": {"summary": "This method failed its comparison with measurements on such contacts. Against published electron barriers of 13 contacts on GaN and AlN, it was 1.16 eV off (root mean square), though studies of n-type and p-type layers differ by more than that among themselves. Within one study, the difference between two contacts was 1.00 eV off, which is worse than the 0.42 eV of predicting none. AlGaN₂, BN, most compounds and interface energies are unchecked. That comparison came before the search was made to favour stoichiometric faces, and a rerun of most of its cases was still worse than predicting none. The calculated gaps of GaN and AlN are 3.15 and 5.61 eV, against a measured 3.43 (Liu et al., MRS Proceedings) and 6.02 (Physical Review B 82, 075208, 2010). So these values are this method's, and aren't known to be a real contact's.", "properties": {}}, "notes": ["with one cell, the barrier is that of the arrangement found, and another search could give a different one", "across this face the ordered alloy is a stack of pure planes, and each face is tried with only three of its four endings, so which parent compound's layer the contact meets, and a surplus of up to a plane, needn't be a preference", "on this polar face the barrier is rough, as the potential's slope in the semiconductor's middle is followed in a straight line to the face", "every interface is clean and at 0 K; the search lets the outer 3 to 4 Å of each crystal mix, which for a reactive metal can take up most or all of the contact, as that may be only 11 Å thick", "the search is short and can miss the lowest arrangement, and the barriers have no image lowering or band bending", "the k-mesh is shifted to leave out the zone's centre, so states at a band's very edge aren't sampled; a negative barrier means that the Fermi level lies in the band, and its size is rough", "VASP supplied the band edges' small steps from the k-mesh to the true extrema, and the spin–orbit shift", "the two mixed elements' chemical potentials differ as the energies of formation of AlN and GaN do, or as nearly as the contact allows", "in choosing the cells, any more or less N than a stoichiometric face has was priced at whichever end of the semiconductor's range of chemical potentials favours it least", "AlGaN₂ is an ordered crystal, which stands for the alloy with equal parts", "the search could add or remove outer atoms, so the element that meets the contact needn't be the one that usually ends this face"], "electron_barrier_eV": 2.12, "hole_barrier_eV": 2.06, "hse06_band_gap_eV": 4.18, "interface_energy_J_per_m2": 0.15, "interface_energy_with_no_reservoir_J_per_m2": 1.03, "values_are": "means over the cells", "cells_without_a_result": 0, "barrier_standard_error_eV": 0.27, "barrier_standard_error_is": "from the 0.27 eV by which such a contact's cells usually scatter", "chemical_potentials_against_the_elements_eV": {"Al": -2.6, "Ga": -0.65, "N": -0.65, "La": -0.94, "Ir": -0.19}, "cells": [{"contact_face": "(0001)", "contact_strains_percent": [1.8, 1.8], "area_angstrom2": 25.7, "formula": "Al12Ga15Ir15La6N27", "electron_barrier_eV": 2.12, "hole_barrier_eV": 2.06, "interface_energy_J_per_m2": 0.15, "rough_electron_barrier_at_the_opposite_face_eV": 1.96, "k_mesh": [6, 6, 1], "largest_force_eV_per_angstrom": 0.107, "relaxation_settled": true, "thickest_mixed_layer_angstrom": 0.0, "contact_atoms": 21, "contact_atoms_over_3.6_angstrom_from_the_semiconductors": 16, "structure_from_the_learned_potential": {"lattice_angstrom": [[0.0, 5.448, 0.0], [-4.718, -2.724, 0.0], [2.117, 3.805, 38.948]], "species": ["Ir", "Ir", "Ir", "La", "Ir", "La", "N", "N", "N", "Ga", "Ga", "Ga", "N", "N", "N", "Al", "Al", "Al", "N", "N", "N", "Ga", "Ga", "Ga", "N", "N", "N", "Al", "Al", "Al", "N", "N", "N", "Ga", "Ga", "Ga", "N", "N", "N", "Al", "Al", "Al", "N", "N", "N", "Ga", "Ga", "Ga", "N", "N", "N", "Al", "Al", "Al", "Ga", "N", "N", "N", "Ga", "Ga", "La", "Ir", "La", "Ir", "Ir", "Ir", "Ir", "Ir", "La", "Ir", "Ir", "Ir", "Ir", "Ir", "La"], "cartesian_positions_angstrom": [[-0.807, 3.107, -15.171], [-3.124, 1.753, -15.166], [-0.783, 0.429, -14.813], [-3.1, -0.992, -13.521], [-1.658, 2.052, -12.776], [-4.581, 1.532, -12.327], [-1.557, 2.713, -10.666], [-3.166, 0.022, -10.641], [-4.704, 2.708, -10.362], [-4.702, -0.9, -9.89], [-1.648, -0.89, -9.856], [-3.072, 1.803, -9.79], [-0.003, 1.836, -7.911], [-1.596, 4.523, -7.91], [-3.118, 1.808, -7.869], [-0.005, 0.005, -7.356], [-3.152, -0.009, -7.3], [-1.56, 2.724, -7.292], [-3.147, -0.002, -5.42], [-0.003, 0.0, -5.454], [-1.571, 2.726, -5.415], [-4.718, -0.914, -4.757], [-1.569, 4.544, -4.756], [-3.151, 1.819, -4.761], [-4.718, -0.908, -2.798], [-1.573, 4.54, -2.798], [-3.145, 1.816, -2.798], [-3.145, 0.0, -2.226], [0.0, 0.0, -2.226], [-1.573, 2.724, -2.226], [-3.145, 0.0, -0.334], [0.0, 0.0, -0.334], [-1.573, 2.724, -0.334], [-4.718, -0.908, 0.334], [-1.573, 4.54, 0.334], [-3.145, 1.816, 0.334], [-4.718, -0.908, 2.3], [-1.573, 4.54, 2.3], [-3.145, 1.816, 2.3], [-3.145, 0.0, 2.872], [0.0, 0.0, 2.872], [-1.573, 2.724, 2.872], [-3.137, -0.003, 4.767], [-0.008, -0.002, 4.796], [-1.575, 2.734, 4.777], [-4.713, -0.892, 5.402], [-1.587, 4.539, 5.441], [-3.138, 1.807, 5.404], [-3.133, 1.798, 7.369], [-4.705, -0.879, 7.363], [-1.594, -0.915, 7.495], [-4.672, -2.689, 7.855], [-1.57, 2.657, 7.954], [-3.195, 0.036, 8.022], [-1.49, 4.525, 10.002], [-4.659, -2.668, 9.699], [-1.542, 2.656, 9.882], [-3.147, 0.039, 10.018], [-4.726, -1.028, 10.736], [-3.218, 2.022, 10.744], [-2.551, -0.027, 12.852], [-4.016, 2.796, 13.073], [-0.967, 2.766, 14.082], [-3.353, 1.483, 15.535], [-0.968, 0.102, 15.312], [-3.356, -1.279, 15.562], [-2.336, 0.056, 17.544], [-4.421, 2.851, 17.587], [-1.005, 2.818, 17.775], [-3.377, -1.272, 19.703], [-3.373, 1.448, 19.477], [-1.031, 0.094, 19.913], [-2.754, 0.306, 21.85], [-3.996, 2.592, 21.799], [-1.03, 2.832, 21.672]]}, "structure_relaxed_in_r2scan": {"lattice_angstrom": [[0.0, 5.448, 0.0], [-4.718, -2.724, 0.0], [1.815, 3.753, 38.888]], "species": ["Ir", "Ir", "Ir", "La", "Ir", "La", "N", "N", "N", "Ga", "Ga", "Ga", "N", "N", "N", "Al", "Al", "Al", "N", "N", "N", "Ga", "Ga", "Ga", "N", "N", "N", "Al", "Al", "Al", "N", "N", "N", "Ga", "Ga", "Ga", "N", "N", "N", "Al", "Al", "Al", "N", "N", "N", "Ga", "Ga", "Ga", "N", "N", "N", "Al", "Al", "Al", "Ga", "N", "N", "N", "Ga", "Ga", "La", "Ir", "La", "Ir", "Ir", "Ir", "Ir", "Ir", "La", "Ir", "Ir", "Ir", "Ir", "Ir", "La"], "cartesian_positions_angstrom": [[-0.842, 3.116, -15.157], [-3.198, 1.751, -15.179], [-0.847, 0.42, -14.891], [-3.167, -1.003, -13.572], [-1.678, 2.0, -12.799], [-4.643, 1.517, -12.326], [-1.555, 2.724, -10.653], [-3.158, 0.031, -10.614], [-4.704, 2.713, -10.338], [-4.702, -0.892, -9.899], [-1.647, -0.89, -9.845], [-3.066, 1.814, -9.804], [-0.002, 1.84, -7.897], [-1.595, 4.526, -7.888], [-3.117, 1.81, -7.862], [-0.001, 0.008, -7.362], [-3.152, -0.004, -7.301], [-1.56, 2.725, -7.293], [-3.145, -0.0, -5.412], [-0.001, 0.001, -5.447], [-1.569, 2.727, -5.406], [-4.716, -0.914, -4.76], [-1.567, 4.545, -4.76], [-3.15, 1.82, -4.764], [-4.718, -0.908, -2.798], [-1.573, 4.54, -2.798], [-3.145, 1.816, -2.798], [-3.145, 0.0, -2.226], [0.0, 0.0, -2.226], [-1.573, 2.724, -2.226], [-3.145, 0.0, -0.334], [0.0, 0.0, -0.334], [-1.573, 2.724, -0.334], [-4.718, -0.908, 0.334], [-1.573, 4.54, 0.334], [-3.145, 1.816, 0.334], [-4.718, -0.908, 2.3], [-1.573, 4.54, 2.3], [-3.145, 1.816, 2.3], [-3.145, 0.0, 2.872], [0.0, 0.0, 2.872], [-1.573, 2.724, 2.872], [-3.107, 0.006, 4.748], [0.037, 0.006, 4.786], [-1.535, 2.731, 4.758], [-4.671, -0.88, 5.432], [-1.553, 4.542, 5.434], [-3.089, 1.806, 5.431], [-3.04, 1.802, 7.386], [-4.627, -0.862, 7.389], [-1.528, -0.901, 7.392], [-4.633, -2.711, 7.833], [-1.488, 2.738, 7.989], [-3.062, 0.017, 8.079], [-1.248, 4.556, 10.6], [-4.6, -2.707, 9.636], [-1.451, 2.742, 9.907], [-3.03, 0.023, 10.088], [-4.7, -1.065, 10.593], [-3.123, 2.035, 10.622], [-3.026, 0.035, 12.813], [-4.56, 2.771, 12.904], [-1.4, 2.754, 13.902], [-3.733, 1.397, 15.474], [-1.324, 0.032, 15.222], [-3.722, -1.38, 15.389], [-2.721, -0.043, 17.42], [-4.77, 2.838, 17.493], [-1.371, 2.753, 17.668], [-3.744, -1.308, 19.614], [-3.743, 1.382, 19.421], [-1.4, 0.037, 19.746], [-3.119, 0.278, 21.754], [-4.354, 2.579, 21.688], [-1.387, 2.798, 21.555]]}}], "notes_on_the_results": {"notes": ["the search could add or remove atoms at the chemical potentials given, as if from a reservoir, and the interface energy includes what that gained; had the two crystals been their only source, with pure elements left over or the alloy's proportions shifted, the same cells would give 1.03 J/m², or less if those elements reacted in turn"]}, "run_times": ["structure search with the learned potential PET-MAD (75 atoms): 497 s on 16 vCPUs (AMD EPYC).", "r²SCAN relaxation in our DFT code (75 atoms): 165 s on 16 vCPUs (AMD EPYC).", "r²SCAN single point in our DFT code (75 atoms): 298 s on 16 vCPUs (AMD EPYC)."]}